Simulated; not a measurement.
{"formula": "Rb2OsF8", "space_group": "Imm2", "property": "spin–orbit splittings at the band edges", "method": {"name": "r²SCAN with spin–orbit coupling", "program": "dft", "known_error": "In our tests on 11 semiconductors with no atom heavier than tellurium, r²SCAN's split-off energies were typically 5% under the measured ones (in Carrier and Wei, arXiv:cond-mat/0403409), while its gaps are usually too narrow, and its spin splittings have had only one test against measurement (Sakano et al., arXiv:1205.3005)."}, "notes": ["The bands, and so the gap, were made self-consistent with spin–orbit coupling, with no atom moved.", "Coordinates of k are in the reciprocal axes of the conventional cell.", "The remaining notes are on the crystal's structure and ground state.", "The gap of a halide in r²SCAN is typically 25 to 35% too narrow, by our tests.", "With spin–orbit coupling a gap in r²SCAN is usually too narrow, so it needn't be nearer the real one than the gap without."], "caution": "Some of these results are doubtful; see the notes after them.", "values": {"r²SCAN_gap_without_the_coupling_eV": 1.62, "r²SCAN_gap_with_the_coupling_eV": 1.33, "valence_top_at": "zone-boundary point k = (0.5, 0.5, 0.5)", "conduction_bottom_at": "near k = (0.08, 0.46, 0.5)", "valence_spin_splitting_meV": 4, "conduction_spin_splitting_meV": 13, "conduction_spin_splitting_coefficient_α_eV_Å": 0.08}, "structure": {"cell": {"a": 6.006, "b": 11.999, "c": 5.142}, "sites": [["Rb", "4d", 0, 0.3247, 0], ["Os", "2a", 0, 0, 0.1041], ["F", "4c", 0.2727, 0, 0.2979], ["F", "4d", 0, 0.1372, 0.3111], ["F", "8e", 0.1942, 0.0988, 0.9093]], "relaxed_in": "r²SCAN", "starting_structure": "a guess, made by putting other elements into another crystal's structure, and relaxing or resizing it with learned potentials"}, "ground_state": {"method": "r²SCAN", "program": "dft", "energy_above_hull_meV_per_atom": 2, "magnetic_order": "none"}, "notes_on_the_results": {"notes": ["r²SCAN's gap with the coupling, 1.33 eV, is well under HSE06's with spin–orbit coupling, 2.92, which can make the spin splittings many times too large.", "Without the coupling, neither edge is a threefold level that lies clear of the other bands, so no split-off energy is given.", "Spins at the valence edge: the band's two branches lie 3.8 meV apart. The edge is a valley away from the k-points at which time reversal makes them meet, so it has no linear coefficient.", "Spins at the conduction edge: the band's two branches lie 13 meV apart. The edge lies 0.090 Å⁻¹ from the zone-boundary point k = (0, 0.5, 0.5), where time reversal makes them meet, and 4.2 meV lower than the band there. Near that point they part by 2αk, with a linear coefficient α of 0.08 eV Å along [1 0 0] and next to nothing across it. The spins keep mostly to one axis, roughly along [0 0 1]. Their component along it makes up 99% of their squared length, with each direction of k weighted by its splitting squared. The points that are equivalent to it, or nearly, have other axes, and over them all the share is 92%. Rashba's pattern makes up 57% of the spins' squared length, with the same weights."]}, "run_times": {"this_property": ["r²SCAN+SOC single point with band energies (11 atoms, 48 k-points, with a search for the band edges over many further k-points): 43 s on 16 vCPUs (Intel Xeon)."]}}